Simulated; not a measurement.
{"formula": "Sr2La6Cu3IrO16", "space_group": "C2/m", "property": "relaxed structure and formation energy", "method": {"name": "r²SCAN", "program": "The DFT code, and the DFT code for spin–orbit coupling, in r²SCAN's locally collinear form", "known_error": "On oxides and halides in our tests, it missed measured formation enthalpies by 0.07 eV per atom and volumes by 1% on average. Its competing phases and elements may have used any of our builds. Put on one zero, their energies agreed within 0.13 meV per atom in nine of ten, but about one magnetic run in fifty ended in another state."}, "notes": ["The values with spin–orbit coupling rest on a further run, with no atom moved and the spins started along c. All the others leave it out.", "The hull is built from a list of measured and predicted phases of these elements, in the same method. Most of those were relaxed by a learned potential and then loosely by DFT, which in a few left the potential's cell as it was.", "In our tests the cohesive energies of 22 transition metals missed by 0.4 eV per atom on average, and a compound carries its elements' errors in proportion.", "A label such as La1 counts that element's sites, in the structure's order.", "Our list of phases has no other structure of this formula, so none was compared.", "The relaxed crystal is itself among the listed phases, one from the Materials Project.", "r²SCAN binds monovalent Cu in oxides too weakly against divalent Cu and the metal, by about 0.1 eV for each Cu atom in our test against measurement. So it makes Cu₂O unstable against CuO and Cu, though the real one is stable.", "The magnetic orders were compared without spin–orbit coupling, which is strong on Ir, and can change which is lowest.", "r²SCAN can choose the wrong magnetic order, or give one to a crystal that really has none."], "caution": "Some of these results are doubtful; see the notes after them.", "structure": {"cell": {"a": 17.09, "b": 5.362, "c": 10.956, "beta": 129.96}, "sites": [["Sr", "4i", 0.3634, 0, 0.3781], ["La", "4i", 0.1394, 0, 0.3833], ["La", "4i", 0.142, 0, 0.909], ["La", "4i", 0.3562, 0, 0.8519], ["Cu", "2a", 0, 0, 0], ["Cu", "4i", 0.5011, 0, 0.7539], ["Ir", "2c", 0, 0, 0.5], ["O", "4i", 0.1584, 0, 0.6254], ["O", "4i", 0.1814, 0, 0.1741], ["O", "4i", 0.3085, 0, 0.0138], ["O", "4i", 0.316, 0, 0.5718], ["O", "8j", 0.0049, 0.2525, 0.1276], ["O", "8j", 0.0223, 0.2496, 0.6517]], "relaxed_in": "r²SCAN", "before_relaxation": {"source": "a calculated one from the Materials Project", "space_group": "C2/m", "cell": {"a": 17.013, "b": 5.412, "c": 11.059, "beta": 130.23}, "sites": [["Sr", "4i", 0.3617, 0, 0.3672], ["La", "4i", 0.1388, 0, 0.3883], ["La", "4i", 0.1399, 0, 0.9028], ["La", "4i", 0.3567, 0, 0.8586], ["Cu", "2a", 0, 0, 0], ["Cu", "4i", 0.4937, 0, 0.747], ["Ir", "2c", 0, 0, 0.5], ["O", "4i", 0.1629, 0, 0.6419], ["O", "4i", 0.1761, 0, 0.1608], ["O", "4i", 0.31, 0, 0.0213], ["O", "4i", 0.3135, 0, 0.5659], ["O", "8j", 0.0078, 0.2556, 0.1302], ["O", "8j", 0.0158, 0.247, 0.6496]]}}, "values": {"formation_energy_eV_per_atom": -2.672, "energy_above_hull_meV_per_atom": 38, "cohesive_energy_eV_per_atom": 5.94, "band_gap_eV": 0.35, "gap_is_direct": false, "least_direct_gap_eV": 0.36, "density_g_per_cm3": 7.11, "volume_Å3_per_atom": 13.74, "magnetic_order": "ferrimagnetic", "kind_of_order_is_decided_in_this_method": false, "net_moment_μB_per_formula_unit": 2.0, "formation_energy_with_spin_orbit_eV_per_atom": -2.678, "band_gap_with_spin_orbit_eV": 0.44, "dimensions_of_bonding": 3, "is_polar": false, "nearest_neighbours_Å": {"Cu–O": 1.9, "Ir–O": 1.97, "La–O": 2.28, "Sr–O": 2.4}, "neighbours": {"Sr": "8 O at 2.40 to 2.78 Å [1 more O at 3.46 Å]", "La1 and La3": "9 O at 2.32 to 2.87 Å", "La2": "8 O at 2.28 to 2.77 Å [1 more O at 3.30 Å]", "Cu1": "6 O (4 at 1.91 and 2 at 2.38 Å) [CuO₆ octahedron, uneven bonds]", "Cu2": "6 O (4 at 1.90 to 1.93 and 2 at 2.43 to 2.54 Å) [CuO₆ octahedron, uneven bonds, angles 85 to 99°]", "Ir": "6 O (4 at 1.97 and 2 at 2.11 Å) [IrO₆ octahedron, angles 85 to 95°]", "O1": "1 Ir at 2.11 Å, 2 La at 2.46 and 2.61 Å and 2 Sr at 2.70 Å", "O2": "1 Cu at 2.38 Å, 1 Sr at 2.40 Å and 4 La (1 at 2.53, 2 at 2.73 and 1 at 2.81 Å)", "O3": "4 La (1 at 2.28, 1 at 2.38 and 2 at 2.77 Å) and 1 Cu at 2.54 Å", "O4": "4 La (1 at 2.32, 1 at 2.68 and 2 at 2.74 Å), 1 Cu at 2.43 Å and 1 Sr at 2.72 Å", "O5": "2 Cu at 1.90 and 1.91 Å (176° apart) and 4 La at 2.59 to 2.74 Å", "O6": "1 Cu at 1.93 Å, 1 Ir at 1.97 Å (Cu–O–Ir 163°), 2 La at 2.55 and 2.87 Å and 2 Sr at 2.56 and 2.78 Å"}, "shortest_distances_of_other_pairs_Å": {"La–Cu": 3.16, "Sr–Cu": 3.17, "Sr–Ir": 3.23, "La–Ir": 3.35, "Sr–Sr": 3.59, "La–La": 3.69, "Sr–La": 3.77, "Cu–Cu": 3.81, "Cu–Ir": 3.86}, "lowest_mixture_of_other_formulas": [{"formula": "La2CuO4", "space_group": "I4/mmm", "share_of_atoms": 0.509, "formation_energy_eV_per_atom": -2.874, "structure_is_from": "the Materials Project"}, {"formula": "Sr3CuIrO6", "space_group": "C2/c", "share_of_atoms": 0.262, "formation_energy_eV_per_atom": -2.121, "structure_is_from": "the Materials Project"}, {"formula": "La4CuO7", "space_group": "C2/m", "share_of_atoms": 0.127, "formation_energy_eV_per_atom": -3.217, "structure_is_from": "Alexandria"}, {"formula": "La5Ir2O12", "space_group": "C2/m", "share_of_atoms": 0.101, "formation_energy_eV_per_atom": -2.809, "structure_is_from": "Alexandria"}, {"formula": "Ir", "share_of_atoms": 0.001}], "energy_above_that_mixture_meV_per_atom": 38}, "notes_on_the_results": {"notes": ["DFT reaches this structure both by itself and after a learned potential has taken the relaxation's first steps. No distortion of lower symmetry was looked for, except any that an order of spins or orbitals brings, so the crystal may be unstable against one.", "Through its 8 O, Sr shares faces with 1 Sr, 2 La, 1 Cu and 2 Ir, edges with 3 La and 1 Cu, and corners with 2 Sr, 8 La and 1 Cu. Through its 9 O, La1 shares faces with 2 Sr, 3 La, 3 Cu and 1 Ir, edges with 1 Sr and 3 La, and corners with 2 Sr, 5 La and 1 Cu. Through its 8 O, La2 shares faces with 3 La and 3 Cu, edges with 2 La and 1 Ir, and corners with 5 Sr, 6 La and 1 Cu. Through its 9 O, La3 shares faces with 5 La and 4 Cu, edges with 2 Sr and 1 La, and corners with 1 Sr, 7 La and 1 Ir. Through its 6 O, Cu1 shares faces with 8 La, and corners with 2 Sr and 4 Cu (Cu–O–Cu 176°). Through its 6 O, Cu2 shares faces with 1 Sr and 6 La, an edge with 1 Sr, and corners with 2 La, 2 Cu (Cu–O–Cu 176°) and 2 Ir. Through its 6 O, Ir shares faces with 4 Sr and 2 La, edges with 2 La, and corners with 2 La and 4 Cu.", "The formation energy is relative to fcc Sr (ferromagnetic in r²SCAN, unlike the real metal; the moments lower that metal by about 8 meV per Sr atom), double hcp La, fcc Cu, fcc Ir and O₂ molecules.", "The magnetic order is undecided, since the lowest states are too close to rank with confidence.", "The band gap is indirect, from the zone-boundary point k = (1, 0, 0) to the zone-boundary point k = (1, 0, −0.5). Both edges of the gap belong to the minority spin. The least direct gap within one spin lies at the zone-boundary point k = (1, 0, 0). Here k is in the reciprocal axes of the conventional cell.", "Spin–orbit coupling changes the gap by at most a third, and on average narrows the direct gaps by under a third of the least one, so the bands are taken not to be inverted by it.", "Without a U, the gap in r²SCAN of a compound with moments on an open d shell can be several times too narrow.", "The two runs' gaps are 0.44 eV with the coupling and 0.37 eV without it. The gap with the coupling is given as it stands, so its difference from the ground state's own gap includes the change of PAW data. The spins' common axis was held where it started, and another may be lower in energy.", "With spin–orbit coupling, Ir's spin density can point many ways within each atom, and r²SCAN has no unique form for that. The run with it takes the locally collinear form, which follows the spin's direction at each point. The gap and Ir's spin can depend strongly on that choice, and on the code. The projected form, which is the DFT code's default and takes only the spin along one axis, tends to give narrower gaps, and the multicollinear form wider ones. None is known to be the most accurate. We haven't tested this form's energies or densities of states against another code."]}, "run_times": {"relaxation_and_ground_state": ["The learned potential PET-MAD, first guess at the structure, which DFT may not use (28 atoms): 16 s on 4 vCPUs (AMD EPYC).", "r²SCAN single point, 5 runs (spin-polarised): from 31 s (28 atoms, 60 k-points, light settings) to 15 min (56 atoms, 30 k-points, light settings) on 16 vCPUs (AMD EPYC), summing to 18 min.", "r²SCAN relaxation (28 atoms, 60 k-points, spin-polarised, 10 steps): 4.0 min on 16 vCPUs (AMD EPYC).", "r²SCAN single point, 16 runs: from 10 s (28 atoms, 60 k-points, light settings) to 53 s (28 atoms, 192 k-points, spin-polarised) on 16 vCPUs (AMD EPYC), summing to 7.6 min.", "r²SCAN relaxation (28 atoms, 45 k-points, spin-polarised, 6 steps): 38 s on 16 vCPUs (AMD EPYC).", "r²SCAN single point with band energies, 2 runs (28 atoms, 120 k-points, spin-polarised): 47 s (bands at 21 k-points) and 73 s (bands at 109 k-points) on 16 vCPUs (AMD EPYC).", "r²SCAN single point with band energies (28 atoms, 40 k-points, bands at 17 k-points, spin-polarised): 2.0 min on 16 vCPUs (Intel Xeon).", "r²SCAN+SOC single point with band energies (28 atoms, 40 k-points, bands at 17 k-points, with a search for the band edges over many further k-points): 2.8 min on 16 vCPUs (AMD EPYC).", "Together these used 9.8 vCPU-hours."]}}